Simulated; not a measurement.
{"formula": "Ba3As14", "space_group": "P2_1/c", "property": "point defect", "of": {"defect": "As vacancy", "site": ["As", "4e", 0.3438, 0.7183, 0.7202]}, "method": {"name": "DD-RSH-CAM supercell at one k-point, with the atoms held where r²SCAN+rVV10 left them after a search in PBEsol, and corrected for its size", "program": "VASP 6.6.1, with our DFT code for the band gap and the permittivities, and pydefect 0.10.1 for the correction"}, "notes": ["The remaining notes are on the crystal's structure and ground state.", "The gap in r²SCAN+rVV10 is typically 20 to 30% too narrow, by our tests."], "caution": "Some of these results are doubtful; see the notes after them.", "values": {"host_band_gap_eV": 1.82, "stable_charges": null, "transition_levels": [{"charges": "+1/0", "above_valence_band_eV": null, "below_conduction_band_eV": null}, {"charges": "0/-1", "above_valence_band_eV": null, "below_conduction_band_eV": null}, {"charges": "-1/-3", "above_valence_band_eV": null, "below_conduction_band_eV": null}]}, "structure": {"cell": {"a": 6.866, "b": 13.671, "c": 12.18, "beta": 124.09}, "sites": [["Ba", "2a", 0, 0, 0], ["Ba", "4e", 0.1816, 0.1565, 0.3742], ["As", "4e", 0.0409, 0.1437, 0.639], ["As", "4e", 0.2587, 0.2213, 0.1322], ["As", "4e", 0.2932, 0.5031, 0.1855], ["As", "4e", 0.3155, 0.079, 0.8724], ["As", "4e", 0.3438, 0.7183, 0.7202], ["As", "4e", 0.3539, 0.686, 0.5265], ["As", "4e", 0.3899, 0.5595, 0.8238]], "relaxed_in": "r²SCAN+rVV10", "starting_structure": "a measured one from the Crystallography Open Database"}, "ground_state": {"method": "r²SCAN+rVV10", "program": "our DFT code", "energy_above_hull_meV_per_atom": 0, "magnetic_order": "none"}, "notes_on_the_results": {"notes": ["Charges from +3 to −3 were calculated, in a supercell of 68 atoms whose images lie 12.2 Å apart. There, at one mean-value k-point, away from Γ, VASP relaxed 26 defect structures with PBEsol, and then, with r²SCAN+rVV10, the best at each charge that the defect held. A relaxation stops, often at its first step in the second functional, once it is predicted to gain under 4 meV more in the first or 8 meV in the second, and that gain is counted. One that runs out of steps may have up to 50 meV left. The size correction (after Kumagai and Oba) uses a static permittivity of 13.7 to 18.0 by axis. Of three sites it is on the one that is lowest at a charge of +1, by 0.06 and 0.24 eV in PBEsol. Its other charges were started only there, and on another site its levels may differ. Of the seven sites that As has, only three were calculated.", "VASP then ran DD-RSH-CAM on six of the defect's structures and on the perfect cell, with the atoms held. Those are the states that were stable in r²SCAN or might become so, and the hybrid hasn't tested any other charge. The valence-band top is the perfect cell's highest level, moved by r²SCAN's step from its k-point to the true top, and the gap of 1.8 eV is DD-RSH-CAM's by our DFT code. DD-RSH-CAM's share of exact exchange falls from 100% at short range to 10% at long range, which is the inverse of the crystal's electronic permittivity, and is half way between at 0.4 Å.", "As the Fermi level rises through the gap, the defect's charge seems to go from +1 to 0, then −1, then −3. (+1/0) isn't settled, and came out 0.66 eV above the valence-band top and 1.16 eV below the conduction-band bottom. (0/−1) isn't settled, and came out 0.99 eV above the valence-band top and 0.83 eV below the conduction-band bottom. (−1/−3) isn't settled: at a charge of −2, its hole might trap itself in so polar a crystal, and no distortion that would trap it was calculated. Whatever that state's energy, the charges −1 and −3 cross 1.66 eV above the valence-band top and 0.16 eV below the conduction-band bottom. The charge of −1 may not be stable at all, since the state at a charge of −2 may lie lower.", "Counting from the valence-band top, the study from r²SCAN+rVV10's energies, in HSE06's gap of 1.8 eV, has (+1/0) unsettled at 0.45 eV; (0/−1) at 0.87 eV; (−1/−3) unsettled at 1.55 eV. That puts (0/−1) 0.89 eV below HSE06's conduction-band bottom. That study's energy at a charge of 0 isn't plain r²SCAN's, whose self-interaction tends to spread a carrier. The trapped hole's energy is taken from its orbital, as calculated in the same structure without that carrier.", "At a charge of +1, one As atom nearby moves 2.4 Å, into the empty site (so that the vacancy is then on that atom's site), and then has 3 As at 2.47 to 2.54 Å. At a charge of 0, with one unpaired electron and 47% of the atoms' spin on one As, one As atom nearby moves 2.9 Å, into the empty site (so that the vacancy is then on that atom's site), and then has 2 As at 2.39 Å. At a charge of −1, one As atom nearby moves 2.6 Å, into the empty site (so that the vacancy is then on that atom's site), and then has 2 As at 2.42 Å. At a charge of −3, one As atom nearby moves 2.6 Å, into the empty site (so that the vacancy is then on that atom's site), and then has 2 As at 2.41 to 2.44 Å, and 5 atoms have between them formed 3 As–As bonds of 2.41 to 2.56 Å.", "With self-interaction taken out, the study in r²SCAN traps a hole 0.87 eV from the valence-band top, at a charge of 0. Methods can differ by half an eV or more on such a carrier, even on one structure.", "At a charge of +1, 0, −1 and −3 the vacancy has moved from the site that is named to a neighbouring one, which may be of another kind. Only the nearest neighbours are listed, so longer bonds may be left out."], "on_the_method": {"known_error": "This sort of defect wasn't checked systematically, but donors' levels deeper than 0.1 eV were 0.4 eV from measured ones on average, and anion vacancies' 0.2 eV."}}, "run_times": {"this_property": ["Our DFT code, r²SCAN DFPT permittivity and Born charges with their ground state (34 atoms, 36 k-points, 60-point k-mesh for the density and further k-points of its own for the field's response): 8.8 min on 16 vCPUs (AMD EPYC).", "Our DFT code, RPA@r²SCAN dielectric matrix at one q-point with its ground state (34 atoms, 2 k-points, 3,949 empty bands, 100 eV screening cutoff): 9.8 min on 16 vCPUs (AMD EPYC).", "Our DFT code, DD-RSH-CAM single point (34 atoms, 6 k-points): 3.8 min on 32 vCPUs (AMD EPYC).", "Our DFT code, DD-RSH-CAM's screened stand-in single point with band energies (34 atoms, 6 k-points, bands at 6 k-points): 8.8 min on 32 vCPUs (AMD EPYC).", "Our DFT code, r²SCAN single point (34 atoms, 12 k-points): 34 s on 4 vCPUs (AMD EPYC).", "Our DFT code, r²SCAN single point (34 atoms, 54 k-points): 30 s on 16 vCPUs (AMD EPYC).", "Our DFT code, r²SCAN single point with band energies, 3 runs (34 atoms, 12 k-points): from 56 s (bands at 49 k-points) to 66 s (bands at 55 k-points) on 16 vCPUs (AMD EPYC), summing to 3.1 min.", "Our DFT code, HSE06 single point with band energies (34 atoms, 6 k-points, bands at 6 k-points): 6.6 min on 32 vCPUs (AMD EPYC).", "Our DFT code, r²SCAN single point with band energies (34 atoms, 24 k-points, bands at 4 k-points): 23 s on 16 vCPUs (AMD EPYC).", "Our DFT code, r²SCAN DFPT Γ-point phonons, permittivity and Born charges with their ground state (34 atoms, 36 k-points, 60-point k-mesh for the density and further k-points of its own for the field's response): 13 min on 16 vCPUs (AMD EPYC).", "pydefect, finite-size charge corrections, 51 runs: 2 to 5 s each on 4 vCPUs (AMD EPYC), summing to 2.3 min.", "Its runs, timed or not, include those on the perfect crystal, and the semilocal search for the defect's structures."]}}